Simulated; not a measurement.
{"formula": "SnTe3", "space_group": "Cmcm", "property": "Bader charges", "method": {"name": "r²SCAN+rVV10, with Bader's analysis of the density", "program": "our DFT code", "known_error": "In our tests on over 100 crystals, our DFT code's and VASP's mean charges of an element differed by 0.01 e in the median, and by about 0.3 e at most, in perchlorates, where our DFT code's match a calculation with all the electrons."}, "notes": ["Sites are numbered by element in the order of the structure's list, and are given only where an element's atoms differ by 0.05 e or more.", "A Bader charge is not an oxidation state: in a salt it's usually smaller, and in an alloy it also counts how the atoms share the space.", "Our own script averages the atoms' charges, and gives any maximum of the density on a bond between two like atoms of a non-metal or metalloid to those atoms.", "Electrons between the atoms, as in an electride, count as an atom's unless the density has a maximum there.", "The values leave out spin–orbit coupling."], "caution": "The crystal's structure or ground state is in some doubt; see the notes after the results.", "values": {"mean_charges_e": {"Sn": 0.71, "Te": -0.24}, "charges_of_unlike_sites_e": {"Te1": -0.09, "Te2": -0.56, "Te3": -0.06}, "mean_basin_volumes_Å3": {"Sn": 24.6, "Te": 34.4}}, "structure": {"cell": {"a": 4.355, "b": 27.063, "c": 4.337}, "sites": [["Sn", "4c", 0, 0.1876, 0.25], ["Te", "4c", 0, 0.0713, 0.25], ["Te", "4c", 0, 0.3012, 0.25], ["Te", "4c", 0, 0.4355, 0.25]], "relaxed_in": "r²SCAN+rVV10", "starting_structure": "a calculated one from the Alexandria database"}, "ground_state": {"method": "r²SCAN+rVV10", "program": "our DFT code", "energy_above_hull_meV_per_atom": 66, "magnetic_order": "none"}, "notes_on_the_results": {"notes": ["The remaining notes are on the crystal's structure and ground state.", "Another structure of this formula, one from Alexandria in space group P4/mmm, lies 5 meV per atom below the crystal."]}, "run_times": {"this_property": ["Our DFT code, r²SCAN+rVV10 single point with Bader charges (8 atoms, 336 k-points): 41 s on 4 vCPUs (AMD EPYC)."]}}